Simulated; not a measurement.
{"formula": "Ba2Ru3O10", "space_group": "C2/m", "property": "band gap", "method": {"name": "HSE06, without phonons or spin–orbit coupling", "program": "dft", "known_error": "In our one test on a magnet of a 4d or 5d metal HSE06's gap was about 2 eV wider than the measured one, and in 44 magnetic insulators of 3d metals it missed by 0.7 eV on average."}, "notes": ["The least direct gap is taken within one spin.", "Whether the gap is direct is judged in the zone of the magnetic cell, which is twice as large as the crystal's primitive cell and folds its bands.", "The remaining notes are on the crystal's structure and ground state.", "Without a U, r²SCAN can turn an insulating oxide or halide with moments into a metal.", "r²SCAN can give a metal moments that are too large, or that the real one lacks, and can choose the wrong order."], "caution": "Some of these results are doubtful; see the notes after them.", "structure": {"cell": {"a": 18.344, "b": 5.856, "c": 7.826, "beta": 112.14}, "sites": [["Ba", "4i", 0.1117, 0, 0.7279], ["Ba", "4i", 0.2133, 0, 0.2988], ["Ru", "4g", 0, 0.2603, 0], ["Ru", "4i", 0.3189, 0, 0.9822], ["Ru", "4i", 0.4184, 0, 0.5259], ["O", "4e", 0.25, 0.25, 0], ["O", "4h", 0, 0.2951, 0.5], ["O", "4i", 0.0198, 0, 0.1616], ["O", "4i", 0.269, 0, 0.7324], ["O", "4i", 0.3633, 0, 0.2625], ["O", "4i", 0.4747, 0, 0.8042], ["O", "8j", 0.1082, 0.2657, 0.0191], ["O", "8j", 0.1367, 0.2599, 0.4566]], "relaxed_in": "r²SCAN", "starting_structure": "a calculated one from the Alexandria database"}, "values": {"band_gap_eV": 0.39, "gap_type": "indirect, but nearly direct", "least_direct_gap_eV": 0.4}, "ground_state": {"method": "r²SCAN", "program": "dft", "energy_above_hull_meV_per_atom": 24, "band_gap_eV": 0.0, "magnetic_order": "ferrimagnetic"}, "notes_on_the_results": {"notes": ["Both edges belong to the majority spin.", "HSE06 can hold up moments and open a false gap in a compound of a 4d or 5d metal that is really a metal, as many ruthenates and molybdates are.", "The remaining notes are on the crystal's structure and ground state.", "In its magnetic order, a distortion strains the crystal by up to 0.5% and shifts atoms by up to 0.08 Å, which is averaged out in the structure that is given.", "The ground state leaves out spin–orbit coupling, which is strong on Ru, and can change or remove the moments, and with them the order and any gap."]}, "run_times": {"this_property": ["HSE06 single point with band energies, 2 runs (60 atoms, 8 k-points, spin-polarised): 4.0 min (bands at 13 k-points) and 4.3 min (bands at 7 k-points) on 32 vCPUs (AMD EPYC).", "PBEsol+U single point, 7 runs (60 atoms, 8 k-points, spin-polarised): 16 to 35 s each on 16 vCPUs (AMD EPYC), summing to 3.1 min.", "PBEsol+U search for the lowest filling of the orbitals (60 atoms, 8 k-points, spin-polarised, light settings): 81 s on 16 vCPUs (AMD EPYC).", "HSE06 single point with band energies (60 atoms, 8 k-points, bands at 13 k-points, spin-polarised): 38 min on 32 vCPUs (AMD EPYC).", "Together these used 26 vCPU-hours."]}}